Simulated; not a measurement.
{"material": "Ni(001) on Y₂SiO₅(001) (X2 oxyorthosilicate structure)", "family": "metal films on oxides and halides", "design": {"metal": "Ni(001)", "substrate": "Y2SiO5(001)"}, "interface": "Ni(001) on Y₂SiO₅(001) (X2 oxyorthosilicate structure)", "metal_structure": "fcc", "model": "A clean film on a clean face, at 0 K. It is strained to a common cell with at least six of its atoms to a layer, and never to a smaller one or a multiple of that, even where the two lattices match, so it usually meets the face at many different sites. The work of adhesion is the work to part them, or twice the metal's surface energy if that is less. The contact angle follows from it by the Young–Dupré equation.", "method": "r²SCAN+rVV10 with PAW at 450 eV, in the DFT code. The learned potential PET-MAD searched for the face's reconstruction and the film's placing, and DFT relaxed the lowest that it found, with the ceramic's lower half held and the film's outer layers rigid. There is no dipole correction. Each material's crystal and surface energy, and an insulator's band edges, were calculated once beforehand, and aren't among this design's timed runs.", "check_against_measurements": {"summary": "The work of adhesion was compared with published wetting, mostly read at second hand (Harding 1970, Ogino 1973, Li 1992, Gladkikh 2015, and others). Nearly all is of liquid drops, whose works were divided by 0.78, the median ratio of the liquids' measured tensions to the calculated surface energies. On 46 pairs, changes were 0.73 J/m² off, against 0.84 for predicting none, but changes of substrate alone were no better than predicting none, and Fe, Co and Ni on silica came out about 1 J/m² too low. So the least change is supported only for a change of metal. A single contact angle, fitted to all pairs, does better, at 0.60. Pairs that reacted in the laboratory were left out, though some are allowed here, such as Ti on MgO. The angle was not scored, and the height and the barrier are unchecked. Three pairs that were found later, on Y₂O₃ and BaTiO₃, were missed by 0.4 to 0.6 J/m², and leave those figures nearly as they are. Only 16 of the listed crystals were compared, so the rest are unchecked, as are films of Sb, Bi and compounds.", "properties": {"work of adhesion": {"bar": "missed, with an error in a change of 0.73 J/m² where at most 0.45 was allowed, and 73% of signs right where 80% were needed", "least_change_taken_as_resolved": "0.8 J/m²"}}, "failed": {"a work of adhesion's change between two substrates": "an error in a change of 0.68 J/m², against a bar of 0.45 and 0.60 for predicting no change"}}, "warnings": ["The pair was screened for reactions by a potential with no spin, which can miss this metal's."], "work_of_adhesion_J_per_m2": 1.37, "work_to_part_J_per_m2": 1.37, "work_to_part_before_sides_relax_J_per_m2": 1.97, "work_to_part_by_PET_MAD_J_per_m2": 1.04, "contact_angle_degrees": 122, "metal_surface_energy_J_per_m2": 2.91, "ceramic_surface_energy_mean_of_both_faces_J_per_m2": 1.57, "first_layer_above_highest_ceramic_atom_angstrom": 2.05, "first_layer_to_nearest_ceramic_atom": {"Ni–Y": {"least_angstrom": 2.52, "mean_angstrom": 3.2}, "Ni–O": {"least_angstrom": 1.92, "mean_angstrom": 2.73}, "Ni–Si": {"least_angstrom": 2.95, "mean_angstrom": 4.05}}, "in_the_top_angstrom_of_a_cell_of_the_bare_face": "4 O and 1 Y", "area_angstrom2": 48.2, "film_principal_strains": [0.0387, -0.0346], "angle_as_laid_between_film_shortest_in_plane_bond_and_face_shortest_repeat_degrees": 47.1, "k_mesh": [4, 4, 1], "electron_barrier_with_HSE06_edges_eV": 3.39, "ceramic_HSE06_gap_on_its_mesh_eV": 6.59, "barrier_range_over_the_middle_atoms_eV": 0.79, "barrier_definition": "The bulk's HSE06 conduction edge, lined up on the electrostatic potential at the slab's middle atoms, less the slab's r²SCAN+rVV10 Fermi level. The range is the span of those atoms' line-ups. That span is between single sites of a thin, relaxed slab, and isn't the mean's error. In 173 test designs the innermost atoms alone moved the mean by at most about 0.25 eV.", "bulk_HSE06_and_r2SCAN_edges_seconds_on_16_CPUs": 223, "crystals": ["Y₂SiO₅ is indexed in C2/c, with a = 14.403 Å, b = 6.693 Å, c = 10.373 Å, β = 122.2°, as DFT relaxed it. It started from the Crystallography Open Database's entry 1542007, which PET-MAD relaxed first."], "structure_relaxed_by_PET_MAD": {"cell_angstrom": [[-2.82, 6.069, 0.0], [-7.941, 0.0, 0.0], [0.0, 0.0, 25.682]], "elements": ["Y", "O", "O", "O", "Y", "O", "O", "Si", "Si", "O", "O", "Y", "O", "O", "O", "Y", "Y", "O", "O", "O", "Y", "O", "O", "Si", "Si", "O", "O", "Y", "O", "O", "O", "Y", "Ni", "Ni", "Ni", "Ni", "Ni", "Ni", "Ni", "Ni", "Ni", "Ni", "Ni", "Ni", "Ni", "Ni", "Ni", "Ni", "Ni", "Ni", "Ni", "Ni", "Ni", "Ni", "Ni", "Ni", "Ni", "Ni", "Ni", "Ni", "Ni", "Ni", "Ni", "Ni"], "positions_angstrom": [[-9.522, 5.011, 5.669], [-3.826, 5.822, 5.5], [-8.597, 3.099, 5.752], [-5.97, 0.931, 6.25], [-2.025, 1.644, 6.514], [-5.805, 4.149, 6.462], [-3.113, 3.674, 6.711], [-4.363, 4.751, 6.63], [-5.326, 0.547, 7.696], [-8.538, 4.999, 7.769], [-3.75, 0.838, 7.824], [-7.203, 3.062, 7.683], [-4.141, 5.596, 8.027], [-1.316, 2.332, 8.432], [-6.22, 1.272, 8.832], [-2.437, 4.365, 9.018], [-2.319, 0.826, 9.631], [-6.535, 3.82, 9.667], [-3.48, 2.833, 10.346], [-3.194, 5.886, 10.52], [-5.524, 2.117, 11.0], [-8.954, 4.209, 10.859], [-4.262, 0.089, 10.853], [-7.381, 4.53, 10.842], [-0.371, 0.359, 12.04], [-1.718, 1.296, 11.965], [-6.997, 1.073, 12.605], [-2.519, 3.327, 12.329], [-6.582, 3.995, 12.168], [-4.218, 2.036, 12.95], [-3.701, 5.17, 12.985], [-3.272, -0.036, 12.958], [-5.596, 5.597, 15.38], [-4.235, 2.412, 14.792], [-5.096, 0.16, 15.126], [-6.539, 3.426, 14.973], [-7.281, 1.173, 14.681], [-8.876, 4.039, 15.009], [-1.815, 1.77, 15.081], [-3.296, 4.911, 14.876], [-1.088, 0.272, 16.752], [-2.545, 3.354, 16.654], [-3.522, 1.138, 16.761], [-4.83, 3.938, 16.697], [-5.86, 1.791, 16.665], [-7.266, 4.771, 16.795], [-8.134, 2.503, 16.665], [-9.612, 5.608, 16.659], [-5.599, 5.577, 18.448], [-4.189, 2.542, 18.448], [-5.116, 0.266, 18.448], [-6.526, 3.301, 18.448], [-7.454, 1.025, 18.448], [-8.864, 4.06, 18.448], [-1.851, 1.784, 18.448], [-3.261, 4.818, 18.448], [-1.146, 0.266, 20.182], [-2.556, 3.301, 20.182], [-3.483, 1.025, 20.182], [-4.894, 4.06, 20.182], [-5.821, 1.784, 20.182], [-7.231, 4.818, 20.182], [-8.159, 2.542, 20.182], [-9.569, 5.577, 20.182]]}, "structure_relaxed_by_DFT": {"cell_angstrom": [[-2.82, 6.069, 0.0], [-7.941, 0.0, 0.0], [0.0, 0.0, 25.682]], "elements": ["Y", "O", "O", "O", "Y", "O", "O", "Si", "Si", "O", "O", "Y", "O", "O", "O", "Y", "Y", "O", "O", "O", "Y", "O", "O", "Si", "Si", "O", "O", "Y", "O", "O", "O", "Y", "Ni", "Ni", "Ni", "Ni", "Ni", "Ni", "Ni", "Ni", "Ni", "Ni", "Ni", "Ni", "Ni", "Ni", "Ni", "Ni", "Ni", "Ni", "Ni", "Ni", "Ni", "Ni", "Ni", "Ni", "Ni", "Ni", "Ni", "Ni", "Ni", "Ni", "Ni", "Ni"], "positions_angstrom": [[-9.522, 5.011, 5.669], [-3.826, 5.822, 5.5], [-8.597, 3.099, 5.752], [-5.97, 0.931, 6.25], [-2.025, 1.644, 6.514], [-5.805, 4.149, 6.462], [-3.113, 3.674, 6.711], [-4.363, 4.751, 6.63], [-5.326, 0.547, 7.696], [-8.538, 4.999, 7.769], [-3.75, 0.838, 7.824], [-7.203, 3.062, 7.683], [-4.141, 5.596, 8.027], [-1.316, 2.332, 8.432], [-6.22, 1.272, 8.832], [-2.437, 4.365, 9.018], [-2.325, 0.823, 9.621], [-6.531, 3.816, 9.666], [-3.484, 2.834, 10.329], [-3.195, 5.884, 10.501], [-5.522, 2.113, 10.998], [-8.95, 4.203, 10.848], [-4.26, 0.085, 10.847], [-7.375, 4.526, 10.841], [-0.374, 0.356, 12.018], [-1.713, 1.304, 11.946], [-7.0, 1.064, 12.592], [-2.528, 3.333, 12.295], [-6.579, 3.997, 12.175], [-4.204, 2.031, 12.923], [-3.714, 5.166, 12.955], [-3.255, -0.03, 12.939], [-5.606, 5.604, 15.372], [-4.214, 2.422, 14.802], [-5.098, 0.166, 15.148], [-6.565, 3.439, 14.982], [-7.288, 1.144, 14.67], [-8.925, 4.04, 15.052], [-1.832, 1.768, 15.117], [-3.313, 4.902, 14.88], [-1.091, 0.277, 16.759], [-2.568, 3.344, 16.686], [-3.527, 1.12, 16.775], [-4.851, 3.961, 16.71], [-5.852, 1.8, 16.668], [-7.271, 4.771, 16.801], [-8.126, 2.504, 16.674], [-9.62, 5.61, 16.684], [-5.602, 5.58, 18.486], [-4.192, 2.546, 18.486], [-5.12, 0.27, 18.486], [-6.53, 3.304, 18.486], [-7.458, 1.028, 18.486], [-8.868, 4.063, 18.486], [-1.854, 1.787, 18.486], [-3.265, 4.822, 18.486], [-1.149, 0.27, 20.219], [-2.56, 3.304, 20.219], [-3.487, 1.028, 20.219], [-4.897, 4.063, 20.219], [-5.825, 1.787, 20.219], [-7.235, 4.822, 20.219], [-8.162, 2.546, 20.219], [-9.573, 5.58, 20.219]]}, "run_times": ["search of a film's placings with PET-MAD (64 atoms): 71 s on 16 vCPUs (AMD EPYC).", "r²SCAN+rVV10 relaxation of a slab, 5 runs (32 to 64 atoms): 53 to 1,144 s each on 16 vCPUs (AMD EPYC, Intel Xeon).", "r²SCAN+rVV10 levels of a slab (64 atoms): 109 s on 16 vCPUs (AMD EPYC)."]}